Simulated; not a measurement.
{"formula": "BaRhSi", "space_group": "P4/nmm", "property": "magnetic moments under pressure", "method": {"name": "r²SCAN+rVV10, from cells of slightly less and more volume with the shape and atoms relaxed, at 0 K", "program": "dft", "known_error": "In our tests of r²SCAN on three strongly magnetic metals, the net moment's fall with pressure was within 12% of the measured one in two of them, but three times too small in YFe₂, and in 29 crystals whose d ln m/d ln V was 1 or more, another meta-GGA found no magnetic order in half, and typically differed by a factor of two in the rest."}, "notes": ["Its molecules, chains or layers are only weakly bound to one another, so the modulus, and any slope per GPa, is rough."], "caution": "The crystal's structure or ground state is in some doubt; see the notes after the results.", "values": {"log_moment_slope_with_log_volume": -2.12, "hydrostatic_bulk_modulus_GPa": 27.1}, "structure": {"origin_choice": 2, "cell": {"a": 4.098, "c": 9.834}, "sites": [["Ba", "2c", 0.25, 0.25, 0.2947], ["Rh", "2a", 0.75, 0.25, 0], ["Si", "2c", 0.25, 0.25, 0.879]], "relaxed_in": "r²SCAN+rVV10", "starting_structure": "a calculated one from the Open Quantum Materials Database"}, "ground_state": {"method": "r²SCAN+rVV10", "program": "dft", "energy_above_hull_meV_per_atom": 0, "magnetic_order": "ferromagnetic", "kind_of_order_is_decided_in_this_method": false}, "notes_on_the_results": {"notes": ["With 2% less and more volume (steps of 0.02 in ln V), and the shape and atoms relaxed, in the same magnetic order, the pressure changes by +0.58 and −0.51 GPa, which is a bulk modulus of 27.1 GPa. Each 1% of volume changes a by 0.10% and c by 0.79%.", "The integral of the spin density's size, which is 0.12 μB per atom, changes by +4.09% when squeezed and by −4.39% when stretched, so d ln m/d ln V is −2.12. The net moment changes by +0.015 and −0.016 μB per formula unit.", "The remaining notes are on the crystal's structure and ground state.", "The magnetic order is undecided, since a rougher run with opposed spins, which are slight within the atomic spheres, ended near or below parallel spins and wasn't followed up. DFT often gives a metal weak moments that the real one lacks, so this one's may not be real."]}, "run_times": {"this_property": ["r²SCAN+rVV10 relaxation in a fixed cell, 5 runs (6 atoms, 576 k-points, spin-polarised): from 10 s (1 step) to 22 s (4 steps) on 16 vCPUs (AMD EPYC), summing to 81 s."]}}